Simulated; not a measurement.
{"formula": "In2TeSe2", "space_group": "I4_1md", "property": "point defect", "of": {"defect": "interstitial H"}, "method": {"name": "HSE06 supercell at one k-point, with the atoms held where r²SCAN+rVV10 left them after a search in PBEsol, and corrected for its size", "program": "VASP 6.6.1, with our DFT code for the band gap and the permittivities, and pydefect 0.10.1 for the correction", "known_error": "Hydrogen's levels were 0.09 eV from measured ones on average in eight semiconductors."}, "notes": ["Charges from +1 to −1 were calculated, in a supercell of 50 atoms whose images lie 11.4 Å apart. There, at one mean-value k-point, away from Γ, VASP relaxed eleven defect structures with PBEsol, and then, with r²SCAN+rVV10, the best at each charge that the defect held. A relaxation stops, often at its first step in the second functional, once it is predicted to gain under 4 meV more in the first or 8 meV in the second, and that gain is counted. One that runs out of steps may have up to 50 meV left. The size correction (after Kumagai and Oba) uses a static permittivity of 7.5 to 9.4 by axis.", "Only its likeliest places were calculated, so a lower one may have been missed. Only the nearest neighbours are listed, so longer bonds may be left out.", "The remaining notes are on the crystal's structure and ground state.", "The gap in r²SCAN+rVV10 is typically 20 to 30% too narrow, by our tests.", "With spin–orbit coupling a gap in r²SCAN+rVV10 is usually too narrow, so it needn't be nearer the real one than the gap without."], "caution": "Some of these results are doubtful; see the notes after them.", "values": {"host_band_gap_eV": 2.2, "stable_charges": null, "transition_levels": [{"charges": "+1/-1", "above_valence_band_eV": null, "below_conduction_band_eV": null}]}, "structure": {"cell": {"a": 7.698, "c": 11.441}, "sites": [["In", "8b", 0, 0.2301, 0], ["Te", "4a", 0, 0, 0.5944], ["Se", "8b", 0, 0.2458, 0.2265]], "relaxed_in": "r²SCAN+rVV10", "starting_structure": "a calculated one, made by putting other elements into a structure from the Materials Project or the Crystallography Open Database and relaxing it with the learned potential PET-OMat"}, "ground_state": {"method": "r²SCAN+rVV10", "program": "our DFT code", "energy_above_hull_meV_per_atom": 9, "magnetic_order": "none"}, "notes_on_the_results": {"notes": ["VASP then ran HSE06 on four of the defect's structures and on the perfect cell, with the atoms held. Those are the states that were stable in r²SCAN or might become so, and the hybrid hasn't tested any other charge. The valence-band top is the perfect cell's highest level, moved by r²SCAN's step from its k-point to the true top, and the gap of 2.2 eV is HSE06's by our DFT code. These values leave out spin–orbit coupling, which narrows the ground state's gap by 0.16 eV.", "As the Fermi level rises through the gap, the defect's charge seems to go from +1 to −1. (+1/−1) isn't settled: at a charge of 0, the study in r²SCAN, with self-interaction taken out, traps its electron, and the hybrid binds it less than that study does, and by under 0.6 eV if at all, on a structure from that study. Whatever that state's energy, the charges +1 and −1 cross 1.65 eV above the valence-band top and 0.55 eV below the conduction-band bottom, so the donor level is at least that deep. The charge of −1 may not be stable at all, since the state at a charge of 0 may lie lower.", "Counting from the valence-band top, the study from r²SCAN+rVV10's energies, in the same gap, has (+1/−1) at 1.53 eV.", "At a charge of +1, it has 1 Te at 1.68 Å. At a charge of −1, it has 1 In at 1.81 Å, and one Te atom has moved 1.0 Å away from it.", "These further numbers aren't settled. A state at a charge of 0 isn't counted, since a carrier is bound less than in r²SCAN with its self-interaction taken out. If it is counted, then by HSE06's own states, at +1, 0 and −1, the metastable (+1/0) lies 0.30 eV below the conduction-band bottom."]}, "run_times": {"this_property": ["Our DFT code, r²SCAN single point, 2 runs (10 atoms): 5 s (3×3×3 k-mesh) and 22 s (5×5×5 k-mesh) on 4 vCPUs.", "Our DFT code, r²SCAN single point with band energies (10 atoms, 3×3×3 k-mesh, bands at 42 k-points): 10 s on 16 vCPUs (Intel Xeon).", "Our DFT code, r²SCAN single point with band energies, 2 runs (10 atoms): 6 s (3×3×3 k-mesh, bands at 3 k-points) and 13 s (75 k-points, bands at 4 k-points) on 4 vCPUs.", "Our DFT code, HSE06 single point with band energies (10 atoms, 3×3×3 k-mesh, bands at 1 k-point): 40 s on 16 vCPUs (Intel Xeon).", "Our DFT code, r²SCAN DFPT Γ-point phonons, permittivity and Born charges with their ground state (10 atoms, 75 k-points, further k-points of its own for the field's response): 46 s on 16 vCPUs (AMD EPYC).", "pydefect, finite-size charge corrections, 18 runs: 2 to 3 s each on 4 vCPUs, summing to 45 s.", "Its runs, timed or not, include those on the perfect crystal, and the semilocal search for the defect's structures."]}}